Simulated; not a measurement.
{"molecule": "COBr2", "what": "The cross section and rate for the ionisation of carbonyl bromide by electrons, with its polarisability, in the gas", "formula": "CBr2O", "about": "Each species is calculated as one molecule in vacuum, in its lowest form found. Molecules are chosen to fill series, and some have never been made.", "series": ["The ions of MOBr2, in the gas", "The ions of C(O)X2, in the gas", "The ions of COBrₙ, in the gas"], "method": {"structure": "The lowest form found of the neutral, a singlet, from starts that the learned potential OrbMol-v2 proposed. It was relaxed in ωB97X-D3(BJ), in PySCF.", "cross_section": "The binary-encounter-Bethe (BEB) model of Kim and Rudd (Phys. Rev. A 50, 3954), a formula with no fitted constant, on the binding and kinetic energies of Hartree–Fock orbitals from PySCF 2.15.1. Those are in def2-TZVP. The level with the largest share (90%) of the orbital that ωB97X-D3(BJ)'s ion lacks is moved to ωB97M-V's vertical ionisation energy, as is any that lies above that, and the others keep Hartree–Fock's energies, which are often too deep. The rates depend strongly on those levels, so they're rougher than the peak. It's the total over all the ions that a collision gives, but leaves out excitation followed by autoionisation. Orbitals of like energies are listed together. Atoms beyond Ne have that basis uncontracted, and SBKJC core potentials, after Huo and Kim (Chem. Phys. Lett. 319, 576). Ionisation from those cores is left out.", "on_G₀W₀'s_levels": "The same sum, on ωB97X-D3(BJ)'s orbitals in that basis, with their binding energies from PySCF's G₀W₀ (density-fitted, by analytic continuation), and with no level moved. Each estimates a band of the photoelectron spectrum, without spin–orbit coupling, though beyond about 20 eV a real band often breaks up into satellites. Levels that DFT puts deeper than 40 eV only keep DFT's energies, and are marked so. A level's make-up is Löwdin's, in the free atoms' orbitals.", "dipole_and_polarisability": "ωB97M-V without its VV10 term, in PySCF, with all electrons in x2c-TZVPPall and diffuse functions. The polarisability is the electronic part alone, from the dipole in small static fields."}, "checks_against_measurements": ["On 13 measured peak cross sections of main-group molecules (etchants, CO2 and halides of Si, Ga, Ge and Sn), BEB on Hartree–Fock's levels is off by a mean of 1.54 Å² (20.6%), and it misses the limits that were set beforehand (20% in values, 50% in their differences, and 85% of those with the right sign). Its mean signed error is -9.8%, and its largest is 3.71 Å². Its differences between related molecules are 38% off, and 10 of the 11 that are clearly not zero have the right sign. On those 13, BEB on G₀W₀'s levels is off by 22.7%, and misses the limits too. On 7 more (alcohols, oxides of nitrogen and C2H2), which are too few to judge, the two are off by 12.5% and 20.6%, or 16.1% and 19.5% with a rough value for SiMe4.", "The rates, and the cross sections away from the peak, aren't checked.", "On 240 measured photoelectron bands up to 20 eV, of 50 small closed-shell molecules with no metal (matched in order), G₀W₀ is off by a mean of 0.24 eV (1.6%) and at most 1.0 eV, which passes the limit of 3% that was set beforehand. On 58 measured first bands of closed shells, many with heavy atoms, G₀W₀ is off by a mean of 0.15 eV (1.3%) and at most 0.5 eV, which passes the limit of 3% that was set beforehand. Radicals' aren't checked.", "On 16 measured polarisabilities (of hydrides, halides, three metallocenes and OsO4), ωB97M-V is off by a mean of 0.31 Å³ (3.6%), which passes the limit of 6% that was set beforehand, as do its trends. It had no case like this one, so this counts as unchecked."], "vertical_ionisation_energy_eV": {"ωB97M-V": 11.02, "PBE0-D3(BJ)": 10.73, "r²SCAN-D4": 10.54, "B2GP-PLYP-D3(BJ)": 10.91, "CCSD(T)": 10.98}, "Hartree–Fock_orbitals_[binding_eV,kinetic_eV,electrons]": [[11.6, 20.7, 2, "moved to the ionisation energy"], [12.2, 18.7, 2], [12.4, 43.0, 2], [12.5, 25.6, 2], [13.0, 18.8, 2], [17.2, 43.0, 2], [18.5, 43.2, 4], [21.7, 55.2, 2], [29.1, 14.9, 2], [30.6, 19.5, 2], [40.4, 73.9, 2], [311.8, 436.3, 2], [561.2, 794.4, 2]], "BEB_cross_section_Å²": {"12 eV": 0.128, "15 eV": 1.41, "20 eV": 3.62, "30 eV": 6.77, "50 eV": 9.35, "70 eV": 9.87, "100 eV": 9.57, "200 eV": 7.55, "500 eV": 4.41, "1000 eV": 2.66}, "its_peak": {"eV": 73, "Å²": 9.88}, "BEB_rate_coefficient_for_Maxwellian_electrons_m³_per_s": {"kT = 2 eV": {"value": 1.8e-16, "with_the_methods'_highest_and_lowest_ionisation_energies": [1.8e-16, 2.1e-16]}, "kT = 3 eV": {"value": 1.7e-15, "with_the_methods'_highest_and_lowest_ionisation_energies": [1.7e-15, 1.9e-15]}, "kT = 5 eV": {"value": 1.2e-14, "with_the_methods'_highest_and_lowest_ionisation_energies": [1.2e-14, 1.3e-14]}, "kT = 10 eV": {"value": 6.8e-14, "with_the_methods'_highest_and_lowest_ionisation_energies": [6.8e-14, 7e-14]}}, "on_G₀W₀'s_levels": {"G₀W₀_levels_[binding_eV,kinetic_eV,electrons,make-up]": [[11.0, 24.9, 2, "92% Br 4p"], [11.5, 43.6, 2, "52% Br 4p, 45% O 2p"], [11.6, 18.9, 2, "100% Br 4p"], [11.9, 27.6, 2, "80% Br 4p"], [12.3, 19.3, 2, "97% Br 4p"], [16.0, 43.8, 2, "48% O 2p, 40% C 2p"], [16.7, 53.9, 2, "47% O 2p, 21% Br 4p"], [16.8, 38.3, 2, "34% O 2p, 29% C 2p"], [19.2, 47.9, 2, "23% Br 4p, 21% O 2p"], [25.4, 15.1, 2, "82% Br 4s"], [26.4, 20.0, 2, "68% Br 4s"], [34.3, 74.3, 2, "54% O 2s, 20% C 2s"], [285.1, 435.7, 2, "100% C 1s", "DFT's"], [524.6, 793.7, 2, "100% O 1s", "DFT's"]], "BEB_cross_section_Å²": {"12 eV": 0.211, "15 eV": 1.75, "20 eV": 4.24, "30 eV": 7.7, "50 eV": 10.5, "70 eV": 11.0, "100 eV": 10.6, "200 eV": 8.28, "500 eV": 4.81, "1000 eV": 2.9}, "its_peak": {"eV": 71, "Å²": 11.0}, "BEB_rate_coefficient_for_Maxwellian_electrons_m³_per_s": {"kT = 2 eV": 2.3e-16, "kT = 3 eV": 2.1e-15, "kT = 5 eV": 1.5e-14, "kT = 10 eV": 7.7e-14}, "agreement": "Its first level, at 11.02 eV, is within 1% of ωB97M-V's vertical ionisation energy without its spin–orbit shift. Its peak is 11% above that on Hartree–Fock's levels, and its rate at kT = 3 eV is 23% above theirs."}, "in_ωB97M-V": {"dipole_moment_D": 1.31, "mean_polarisability_Å³": 9.01}, "atoms_in_ωB97X-D3(BJ)_Å": "C 0.000 0.000 0.000; O 0.315 -0.711 -0.876; Br -0.060 1.900 -0.146; Br -0.511 -0.610 1.732", "run_times": ["ωB97X-D3(BJ) relaxations of a neutral species, with its vibrations, and its single points in four functionals and with spin–orbit coupling, and its ions at that structure, its Hartree–Fock orbitals and its dipole in small fields, in PySCF (4 atoms): 274 s on 4 vCPUs (AMD EPYC).", "ωB97X-D3(BJ) single points of a neutral and its cation, with the neutral's Hartree–Fock orbitals and G0W0 levels, in PySCF (4 atoms): 43 s on 4 vCPUs (AMD EPYC)."]}